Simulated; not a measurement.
{"formula": "MnIrSi", "space_group": "P-62m", "property": "relaxed structure and formation energy", "method": {"name": "r²SCAN", "program": "our DFT code", "known_error": "On magnetic metals in our tests, it missed measured formation enthalpies by 0.08 eV per atom and volumes by 2% on average. Its competing phases and elements may have used any of our builds. Put on one zero, their energies agreed within 0.13 meV per atom in nine of ten, but about one magnetic run in fifty ended in another state."}, "notes": ["A learned potential took the relaxation's first steps, and DFT finished it. No distortion of lower symmetry was looked for, except any that an order of spins or orbitals brings, so the crystal may be unstable against one.", "The values with spin–orbit coupling rest on a further run, with no atom moved and the spins started along c. All the others leave it out. In our tests on six compounds, our DFT code and VASP differed by 0.01 eV per atom on average in the coupling's effect on the formation energy.", "The hull is built from a list of measured and predicted phases of these elements, in the same method. Most of those were relaxed by a learned potential and then loosely by DFT, which in a few left the potential's cell as it was.", "In our tests the cohesive energies of 22 transition metals missed by 0.4 eV per atom on average, and a compound carries its elements' errors in proportion.", "The states at the Fermi level are averaged over about 0.1 eV.", "A label such as Si1 counts that element's sites, in the structure's order.", "The formation energy is relative to antiferromagnetic δ-Mn (lower in r²SCAN than its usual form), fcc Ir and diamond Si.", "r²SCAN can give a metal moments that are too large, or that the real one lacks, and can choose the wrong order.", "r²SCAN's large moments on Mn made several metals' volumes over 5% too large in our tests."], "values": {"formation_energy_eV_per_atom": -0.679, "energy_above_hull_meV_per_atom": 36, "cohesive_energy_eV_per_atom": 5.69, "band_gap_eV": 0.0, "states_at_fermi_level_per_eV_per_atom": 0.25, "unenhanced_sommerfeld_coefficient_mJ_per_K2_per_mol_of_atoms": 0.6, "density_g_per_cm3": 10.85, "volume_Å3_per_atom": 14.04, "magnetic_order": "ferromagnetic", "kind_of_order_is_decided_in_this_method": true, "net_moment_μB_per_formula_unit": 3.95, "formation_energy_with_spin_orbit_eV_per_atom": -0.665, "band_gap_with_spin_orbit_eV": 0.0, "states_at_fermi_level_with_spin_orbit_per_eV_per_atom": 0.26, "dimensions_of_bonding": 3, "is_polar": false, "nearest_neighbours_Å": {"Ir–Si": 2.39, "Mn–Si": 2.6}, "neighbours": {"Mn": "5 Si (1 at 2.60 and 4 at 2.64 Å) and 6 Ir (2 at 2.78 and 4 at 2.91 Å)", "Ir": "4 Si (2 at 2.39 and 2 at 2.45 Å), 6 Mn (2 at 2.78 and 4 at 2.91 Å) and 2 Ir at 2.85 Å", "Si1": "6 Ir at 2.45 Å and 3 Mn at 2.60 Å", "Si2": "3 Ir at 2.39 Å and 6 Mn at 2.64 Å"}, "shortest_distances_of_other_pairs_Å": {"Mn–Mn": 3.32, "Si–Si": 3.62}, "lowest_mixture_of_other_formulas": [{"formula": "Mn3IrSi", "space_group": "P2_13", "share_of_atoms": 0.556, "formation_energy_eV_per_atom": -0.483, "structure_is_from": "the Materials Project"}, {"formula": "IrSi", "space_group": "Pnma", "share_of_atoms": 0.444, "formation_energy_eV_per_atom": -0.731, "structure_is_from": "the Materials Project"}], "energy_above_that_mixture_meV_per_atom": -86}, "structure": {"cell": {"a": 6.344, "c": 3.624}, "sites": [["Mn", "3f", 0.4094, 0, 0], ["Ir", "3g", 0.741, 0, 0.5], ["Si", "1a", 0, 0, 0], ["Si", "2d", "1/3", "2/3", 0.5]], "relaxed_in": "r²SCAN", "before_relaxation": {"source": "a calculated one from the Open Quantum Materials Database", "space_group": "P-62m", "cell": {"a": 6.336, "c": 3.64}, "sites": [["Mn", "3f", 0.4119, 0, 0], ["Ir", "3g", 0.7405, 0, 0.5], ["Si", "1a", 0, 0, 0], ["Si", "2d", "1/3", "2/3", 0.5]]}}, "notes_on_the_results": {"notes": ["The crystal lies 36 meV per atom above another structure of this formula, one from the Materials Project in space group Pnma. That structure has a formation energy of −0.715 eV per atom and 14.2 Å³ per atom, and is listed with 12 atoms in its primitive cell. On its own mesh of k-points, that structure's gap is zero in r²SCAN. The Materials Project or the COD lists a sample in that space group.", "Its electrons could fill whole bands, but these overlap the next by at least 1.66 eV."]}, "run_times": {"relaxation_and_ground_state": ["The learned potential PET-OMat, first guess at the structure, which DFT may not use (9 atoms): 9 s on 4 vCPUs (Intel Xeon).", "Our DFT code, r²SCAN single point, 6 runs (spin-polarised): from 11 s (9 atoms, 112 k-points) to 44 s (9 atoms, 896 k-points) on 4 vCPUs (AMD EPYC), summing to 2.6 min.", "Our DFT code, r²SCAN single point, 9 runs (spin-polarised): from 11 s (18 atoms, 198 k-points, light settings) to 44 s (18 atoms, 448 k-points) on 16 vCPUs, summing to 2.6 min.", "Our DFT code, r²SCAN relaxation, 5 runs (spin-polarised): from 14 s (9 atoms, 396 k-points, 6 steps) to 48 s (18 atoms, 150 k-points, 5 steps) on 16 vCPUs (AMD EPYC), summing to 3.1 min.", "Our DFT code, r²SCAN single point with band energies (9 atoms, 896 k-points, bands at 180 k-points, spin-polarised): 20 s on 16 vCPUs (AMD EPYC).", "Our DFT code, r²SCAN single point with density of states (9 atoms, 200 k-points, 1,600-point k-mesh for the density of states, spin-polarised): 11 s on 16 vCPUs (Intel Xeon).", "Our DFT code, r²SCAN+SOC single point with density of states (9 atoms, 200 k-points, 1,600-point k-mesh for the density of states): 27 s on 16 vCPUs (AMD EPYC).", "Together these used 2.0 vCPU-hours."]}}